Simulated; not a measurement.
{"formula": "Cs2CdSn3Se8", "space_group": "P2_12_12_1", "property": "formation and cohesive energy", "units": {"formation energy": "eV per atom", "cohesive energy": "eV per atom"}, "notes": ["The measured volume is a single paper's, mostly at room temperature, and other papers' can differ from it by 1 or 2%.", "These energies are for 0 K, without zero-point motion, and without spin–orbit coupling unless their method names it.", "The starting structure is a measured one from the Crystallography Open Database, with 56 atoms in the primitive cell.", "A method without structure_from relaxed the crystal itself. Its time sums all of its runs on this crystal, with any search of magnetic orders. A method with structure_from starts from that ground state, whose runs its time leaves out, and so does one with relaxed_again_from, which then relaxes the crystal by its own method. Runs on elements and free atoms, which many crystals share, are mostly left out too. Machines differ, so like runs' times can differ severalfold. K-points are counted before symmetry."], "caution": "Some of these results are doubtful; see the notes after them.", "calculated": {"the local density approximation": [{"method": "LDA", "program": "our DFT code", "notes": ["Its PAW files were made for PBE, and in tests two programs' LDA formation energies typically differed by 0.01 eV per atom, and by 0.02 in oxides."], "values": {"formation energy": -0.623}, "volume_above_measured_percent": -8.1, "vCPU_hours": 5.7, "longest_run": "Our DFT code, LDA single point with band energies (56 atoms, 16 k-points, bands at 80 k-points): 12 min on 16 vCPUs (Intel Xeon)"}], "GGAs": [{"method": "AM05", "program": "VASP 6.6.1", "values": {"formation energy": -0.661}, "volume_above_measured_percent": 9.8}, {"method": "BLYP", "program": "our DFT code", "caution": "Some of these results are doubtful; see the notes after them.", "values": {"formation energy": -0.688}, "volume_above_measured_percent": 31.5, "vCPU_hours": 6.5, "longest_run": "Our DFT code, BLYP single point with band energies (56 atoms, 4 k-points, bands at 68 k-points): 12 min on 16 vCPUs (Intel Xeon)"}, {"method": "PBE", "program": "VASP 6.6.1", "values": {"formation energy": -0.675}, "volume_above_measured_percent": 13.0}, {"method": "PBE", "program": "our DFT code", "values": {"formation energy": -0.676}, "volume_above_measured_percent": 13.2, "vCPU_hours": 5.7, "longest_run": "Our DFT code, PBE single point with band energies (56 atoms, 6 k-points, bands at 69 k-points): 6.8 min on 16 vCPUs (AMD EPYC)"}, {"method": "PBEsol", "program": "our DFT code", "values": {"formation energy": -0.634}, "volume_above_measured_percent": -1.3, "vCPU_hours": 2.3, "longest_run": "Our DFT code, PBEsol relaxation (56 atoms, 6 k-points, 8 steps): 2.6 min on 16 vCPUs (Intel Xeon)"}, {"method": "PBEsol", "program": "VASP 6.6.1", "values": {"formation energy": -0.633}, "volume_above_measured_percent": -1.2}, {"method": "revPBE", "program": "our DFT code", "caution": "Some of these results are doubtful; see the notes after them.", "values": {"formation energy": -0.673}, "volume_above_measured_percent": 29.5, "vCPU_hours": 6.6, "longest_run": "Our DFT code, revPBE single point with band energies (56 atoms, 4 k-points, bands at 69 k-points): 13 min on 16 vCPUs (Intel Xeon)"}, {"method": "RPBE", "program": "our DFT code", "caution": "Some of these results are doubtful; see the notes after them.", "values": {"formation energy": -0.673}, "volume_above_measured_percent": 31.2, "vCPU_hours": 4.9, "longest_run": "Our DFT code, RPBE single point with band energies (56 atoms, 4 k-points, bands at 68 k-points): 6.4 min on 16 vCPUs (AMD EPYC)"}], "GGAs with dispersion forces": [{"method": "BEEF-vdW", "program": "VASP 6.6.1", "values": {"formation energy": -0.697}, "volume_above_measured_percent": 14.1}, {"method": "optB86b-vdW", "program": "VASP 6.6.1", "values": {"formation energy": -0.659}, "volume_above_measured_percent": -0.6}, {"method": "optB88-vdW", "program": "VASP 6.6.1", "values": {"formation energy": -0.678}, "volume_above_measured_percent": 1.5}, {"method": "PBE+D3", "program": "our DFT code", "values": {"formation energy": -0.641}, "volume_above_measured_percent": -0.8, "vCPU_hours": 1.9, "longest_run": "Our DFT code, PBE+D3 single point with band energies (56 atoms, 6 k-points, bands at 14 k-points): 99 s on 16 vCPUs (Intel Xeon)"}, {"method": "rev-vdW-DF2", "program": "VASP 6.6.1", "values": {"formation energy": -0.651}, "volume_above_measured_percent": 0.1}, {"method": "revPBE+D3", "program": "our DFT code", "values": {"formation energy": -0.614}, "volume_above_measured_percent": -2.1, "vCPU_hours": 2.1, "longest_run": "Our DFT code, revPBE+D3 single point with band energies (56 atoms, 6 k-points, bands at 27 k-points): 2.3 min on 16 vCPUs (AMD EPYC)"}, {"method": "rVV10", "program": "VASP 6.6.1", "values": {"formation energy": -0.641}, "volume_above_measured_percent": 2.0}, {"method": "vdW-DF-cx", "program": "VASP 6.6.1", "values": {"formation energy": -0.641}, "volume_above_measured_percent": -2.3}, {"method": "vdW-DF2", "program": "VASP 6.6.1", "values": {"formation energy": -0.665}, "volume_above_measured_percent": 13.3}, {"method": "vdW-DF3-opt2", "program": "VASP 6.6.1", "values": {"formation energy": -0.642}, "volume_above_measured_percent": -1.4}], "meta-GGAs": [{"method": "LAK", "program": "VASP 6.6.1", "values": {"formation energy": -0.77}, "volume_above_measured_percent": 9.0}, {"method": "MS2", "program": "VASP 6.6.1", "values": {"formation energy": -0.699}, "volume_above_measured_percent": 6.1}, {"method": "r²SCAN", "program": "our DFT code", "values": {"formation energy": -0.799, "cohesive energy": 3.12}, "volume_above_measured_percent": 6.1, "vCPU_hours": 3.4, "longest_run": "Our DFT code, r²SCAN single point with band energies (56 atoms, 6 k-points, bands at 28 k-points): 4.3 min on 16 vCPUs (Intel Xeon)"}, {"method": "r²SCAN", "program": "VASP 6.6.1", "values": {"formation energy": -0.797, "cohesive energy": 3.11}, "volume_above_measured_percent": 6.0}, {"method": "r²SCAN", "program": "ABINIT 10.8.3", "values": {"formation energy": -0.796}, "volume_above_measured_percent": 5.9}, {"method": "r²SCAN+D3", "program": "our DFT code", "values": {"formation energy": -0.792}, "volume_above_measured_percent": 1.0, "vCPU_hours": 4.3, "longest_run": "Our DFT code, r²SCAN+D3 single point with band energies (56 atoms, 6 k-points, bands at 27 k-points): 5.2 min on 16 vCPUs (Intel Xeon)"}, {"method": "r²SCAN+D4", "program": "our DFT code", "values": {"formation energy": -0.784}, "volume_above_measured_percent": 2.4, "vCPU_hours": 3.5, "longest_run": "Our DFT code, r²SCAN+D4 single point (56 atoms, 24 k-points): 5.2 min on 16 vCPUs (Intel Xeon)"}, {"method": "r²SCAN+rVV10", "program": "our DFT code", "values": {"formation energy": -0.79, "cohesive energy": 3.28}, "volume_above_measured_percent": -0.1, "vCPU_hours": 3.2, "longest_run": "Our DFT code, r²SCAN+rVV10 relaxation (56 atoms, 6 k-points, 6 steps): 2.8 min on 16 vCPUs (Intel Xeon)"}, {"method": "r²SCAN+rVV10, corrected for spin–orbit coupling", "program": "our DFT code", "structure_from": "r²SCAN+rVV10", "spin_orbit_shift_from": {"formation energy": "r²SCAN+rVV10+SOC in our DFT code"}, "values": {"formation energy": -0.788}, "vCPU_hours": 2.0, "longest_run": "Our DFT code, r²SCAN+rVV10+SOC single point with band energies (56 atoms, 4 k-points, bands at 12 k-points): 7.3 min on 16 vCPUs (Intel Xeon)"}, {"method": "r²SCAN, corrected for spin–orbit coupling", "program": "our DFT code", "structure_from": "r²SCAN", "spin_orbit_shift_from": {"formation energy": "r²SCAN+SOC in our DFT code"}, "values": {"formation energy": -0.796}, "vCPU_hours": 2.3, "longest_run": "Our DFT code, r²SCAN+SOC single point with band energies (56 atoms, 4 k-points, bands at 14 k-points): 8.8 min on 16 vCPUs (Intel Xeon)"}], "hybrid functionals": [{"method": "B3LYP", "program": "our DFT code", "caution": "Some of these results are doubtful; see the notes after them.", "values": {"formation energy": -0.777}, "volume_above_measured_percent": 24.9, "vCPU_hours": 9.0, "longest_run": "Our DFT code, r²SCAN single point with band energies (56 atoms, 4 k-points, bands at 68 k-points): 6.4 min on 16 vCPUs (AMD EPYC)"}, {"method": "HSE06", "program": "our DFT code", "values": {"formation energy": -0.766}, "volume_above_measured_percent": 11.2, "vCPU_hours": 13, "longest_run": "Our DFT code, r²SCAN single point with band energies (56 atoms, 6 k-points, bands at 69 k-points): 6.3 min on 16 vCPUs (AMD EPYC)"}, {"method": "HSE06+D3", "program": "our DFT code", "values": {"formation energy": -0.771}, "volume_above_measured_percent": -4.7, "vCPU_hours": 9.5, "longest_run": "Our DFT code, r²SCAN+rVV10 single point with band energies (56 atoms, 6 k-points, bands at 27 k-points): 3.6 min on 16 vCPUs (Intel Xeon)"}, {"method": "HSEsol", "program": "our DFT code", "values": {"formation energy": -0.752}, "volume_above_measured_percent": 1.1, "vCPU_hours": 372, "longest_run": "Our DFT code, HSEsol single point with band energies, unfinished (56 atoms, 4 k-points, bands at 3 k-points): 10 h on 32 vCPUs (Intel Xeon)"}, {"method": "PBE0", "program": "our DFT code", "values": {"formation energy": -0.777}, "volume_above_measured_percent": 10.7, "vCPU_hours": 13, "longest_run": "Our DFT code, r²SCAN single point with band energies (56 atoms, 6 k-points, bands at 69 k-points): 9.5 min on 16 vCPUs (Intel Xeon)"}, {"method": "r²SCAN0", "program": "our DFT code", "values": {"formation energy": -0.85}, "volume_above_measured_percent": 5.5, "vCPU_hours": 13, "longest_run": "Our DFT code, r²SCAN0 single point with band energies (56 atoms, 4 k-points, bands at 3 k-points): 7.6 min on 32 vCPUs (AMD EPYC)"}, {"method": "r²SCANh", "program": "our DFT code", "values": {"formation energy": -0.821}, "volume_above_measured_percent": 5.9, "vCPU_hours": 11, "longest_run": "Our DFT code, r²SCANh single point with band energies (56 atoms, 4 k-points, bands at 3 k-points): 5.7 min on 32 vCPUs (AMD EPYC)"}, {"method": "HSE06, corrected for spin–orbit coupling", "program": "our DFT code", "structure_from": "HSE06", "spin_orbit_shift_from": {"formation energy": "r²SCAN+SOC in our DFT code"}, "values": {"formation energy": -0.763}, "vCPU_hours": 23, "longest_run": "Our DFT code, HSE06+SOC single point with band energies (56 atoms, 4 k-points, bands at 1 k-point): 39 min on 32 vCPUs (AMD EPYC)"}]}, "without_a_value": [{"methods": ["SCAN in VASP"], "why": "It gave no result. It was stopped before it finished."}, {"methods": ["HSE06 in VASP"], "why": "It gave no result. The cell is over our size limit for HSE06 in VASP, which counts its volume, electrons and k-points."}, {"methods": ["revTPSS in VASP"], "why": "Our set-up doesn't run it."}, {"methods": ["r²SCAN-L in VASP"], "why": "Our set-up doesn't run it."}, {"methods": ["OFR2 in VASP"], "why": "Our set-up doesn't run it."}], "notes_on_the_results": {"notes_on_several_methods": [{"methods": ["BLYP", "revPBE", "RPBE", "B3LYP"], "note": "Its relaxation moved far from the starting structure, so its bonding may differ from the real crystal's."}]}}